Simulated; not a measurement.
{"formula": "CuBSe2", "space_group": "Pna2_1", "property": "point defect", "of": {"defect": "Cr on Cu's site"}, "method": {"name": "HSE06 supercell at one k-point, with the atoms held where r²SCAN left them after a search in PBEsol, and corrected for its size", "program": "VASP 6.6.1, with our DFT code for the band gap and the permittivities, and pydefect 0.10.1 for the correction", "known_error": "Twelve levels of V to Ni in five semiconductors, none an oxide or halide, lay 0.2 eV too near the valence band on average and up to 0.75."}, "notes": ["Charges from +3 to −1 were calculated, in a supercell of 64 atoms whose images lie 11.3 Å apart. There, at one mean-value k-point, away from Γ, VASP relaxed 28 defect structures with PBEsol, and then, with r²SCAN, the best at each charge that the defect held. A relaxation stops, often at its first step in the second functional, once it is predicted to gain under 4 meV more in the first or 8 meV in the second, and that gain is counted. One that runs out of steps may have up to 50 meV left. The size correction (after Kumagai and Oba) uses a static permittivity of 9.3 to 9.8 by axis.", "VASP then ran HSE06 on four of the defect's structures and on the perfect cell, with the atoms held. Those are the states that were stable in r²SCAN or might become so, with any other spin that lay lowest in PBEsol but that neither of the two could hold, and the hybrid hasn't tested any other charge. The valence-band top is the perfect cell's highest level, moved by r²SCAN's step from its k-point to the true top, and the gap of 2.6 eV is HSE06's by our DFT code.", "Where Cr has a partly filled d or f shell, its levels are less sure, since its structures and spins come from semilocal functionals, and a hybrid too can misplace such a shell.", "Only the nearest neighbours are listed, so longer bonds may be left out.", "The remaining notes are on the crystal's structure and ground state.", "r²SCAN puts Cu's and Ag's filled d levels too high, so such a compound's gap is typically 0.6 to 1.1 eV too narrow, and can close."], "caution": "Some of these results are doubtful; see the notes after them.", "structure": {"cell": {"a": 6.137, "b": 7.381, "c": 5.986}, "sites": [["Cu", "4a", 0.0876, 0.1257, 0], ["B", "4a", 0.0647, 0.6266, 0.0084], ["Se", "4a", 0.0577, 0.6044, 0.6558], ["Se", "4a", 0.1072, 0.144, 0.607]], "relaxed_in": "r²SCAN", "starting_structure": "a calculated one from the Alexandria database"}, "values": {"host_band_gap_eV": 2.6, "stable_charges": [1, 0], "transition_levels": [{"charges": "+1/0", "above_valence_band_eV": 0.55, "below_conduction_band_eV": 2.06}]}, "ground_state": {"method": "r²SCAN", "program": "our DFT code", "energy_above_hull_meV_per_atom": 44, "magnetic_order": "none"}, "notes_on_the_results": {"notes": ["As the Fermi level rises through the gap, the defect's charge goes from +1 to 0. (+1/0) lies 0.55 eV above the valence-band top and 2.06 eV below the conduction-band bottom. No negative state was found to be stable in the gap.", "Counting from the valence-band top, the study from r²SCAN's energies, in the same gap, has (+1/0) at 0.67 eV.", "At a charge of +1, with four unpaired electrons and 93% of the atoms' spin on one Cr, it has 4 Se at 2.42 to 2.54 Å, where Cu had 4 Se at 2.36 to 2.41 Å. At a charge of 0, with five unpaired electrons and 93% of the atoms' spin on one Cr, it has 4 Se at 2.47 to 2.50 Å, where Cu had 4 Se at 2.36 to 2.41 Å.", "In HSE06 some of the charge is in a band at a charge of +3 and +2, so those are left out.", "HSE06 often makes so wide a gap too narrow, by a few tenths of an eV or, in the widest, by over 2 eV, so levels may lie further from one edge or both than is given, and one just inside the true gap may be missed.", "Another form of this crystal is 2 meV per atom lower, so this one may be unstable to a distortion that this supercell can't hold."]}, "run_times": {"this_property": ["Our DFT code, r²SCAN single point (16 atoms, 36 k-points): 13 s on 4 vCPUs (AMD EPYC).", "Our DFT code, HSE06 single point with band energies (16 atoms, 32 k-points, bands at 4 k-points): 2.3 min on 16 vCPUs (AMD EPYC).", "Our DFT code, r²SCAN single point with band energies (16 atoms, 64 k-points, bands at 4 k-points): 21 s on 4 vCPUs (AMD EPYC).", "Our DFT code, r²SCAN DFPT Γ-point phonons, permittivity and Born charges with their ground state (16 atoms, 72 k-points, further k-points of its own for the field's response): 2.1 min on 16 vCPUs (AMD EPYC).", "pydefect, finite-size charge corrections, 34 runs: 2 to 3 s each on 4 vCPUs (AMD EPYC), summing to 69 s.", "Its runs, timed or not, include those on the perfect crystal, and the semilocal search for the defect's structures."]}}